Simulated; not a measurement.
{"formula": "ScMnCoP2", "space_group": "I-4m2", "property": "relaxed structure and formation energy", "method": {"name": "r²SCAN", "program": "dft", "known_error": "On compounds other than oxides and halides in our tests, it missed measured formation enthalpies by 0.06 eV per atom and volumes by 1.6% on average. Its competing phases and elements may have used any of our builds. Put on one zero, their energies agreed within 0.13 meV per atom in nine of ten, but about one magnetic run in fifty ended in another state."}, "notes": ["A learned potential took the relaxation's first steps, and DFT finished it. No distortion of lower symmetry was looked for, except any that an order of spins or orbitals brings, so the crystal may be unstable against one.", "The hull is built from a list of measured and predicted phases of these elements, in the same method. Most of those were relaxed by a learned potential and then loosely by DFT, which in a few left the potential's cell as it was.", "In our tests the cohesive energies of 22 transition metals missed by 0.4 eV per atom on average, and a compound carries its elements' errors in proportion.", "The states at the Fermi level are averaged over about 0.1 eV.", "Our list of phases has no other structure of this formula, so none was compared.", "r²SCAN puts the magnetic metals Cr, Fe and Co too low in energy beside many of their compounds, so one that has been made can seem unstable, most of all where that element is among its competing phases. In our tests, the formation energies of CoSb, Co₂P, Zr₂Co, HfCo₂, FeGe, FeSi and Cr₃Si lay about 0.1 to 0.2 eV per atom above measured ones, but those of Pt's alloys with Cr or Fe (CrPt₃, FePt, FePt₃ and Fe₃Pt) lay about as far below."], "values": {"formation_energy_eV_per_atom": -0.903, "energy_above_hull_meV_per_atom": 159, "cohesive_energy_eV_per_atom": 4.65, "band_gap_eV": 0.0, "states_at_fermi_level_per_eV_per_atom": 0.47, "unenhanced_sommerfeld_coefficient_mJ_per_K2_per_mol_of_atoms": 1.1, "density_g_per_cm3": 5.73, "volume_Å3_per_atom": 12.79, "magnetic_order": "none", "dimensions_of_bonding": 3, "is_polar": false, "nearest_neighbours_Å": {"Co–P": 2.18, "Mn–P": 2.18, "Sc–P": 2.89}, "neighbours": {"Sc": "8 P at 2.89 Å, 4 Mn at 2.95 Å and 4 Co at 2.95 Å [2 more P at 3.41 Å]", "Mn": "4 P at 2.18 Å, 4 Co at 2.64 Å and 4 Sc at 2.95 Å [MnP₄ tetrahedron, angles 105 to 118°]", "Co": "4 P at 2.18 Å, 4 Mn at 2.64 Å and 4 Sc at 2.95 Å [CoP₄ tetrahedron, angles 105 to 118°]", "P": "2 Mn at 2.18 Å, 2 Co at 2.18 Å, 1 P at 2.31 Å and 4 Sc at 2.89 Å"}, "shortest_distances_of_other_pairs_Å": {"Sc–Sc": 3.74, "Mn–Mn": 3.74, "Co–Co": 3.74}, "lowest_mixture_of_other_formulas": [{"formula": "MnCoP", "space_group": "Pnma", "share_of_atoms": 0.6, "formation_energy_eV_per_atom": -0.642, "structure_is_from": "the Materials Project"}, {"formula": "ScP", "space_group": "Fm-3m", "share_of_atoms": 0.4, "formation_energy_eV_per_atom": -1.693, "structure_is_from": "the Materials Project"}], "energy_above_that_mixture_meV_per_atom": 159}, "structure": {"cell": {"a": 3.74, "c": 9.142}, "sites": [["Sc", "2a", 0, 0, 0], ["Mn", "2c", 0, 0.5, 0.25], ["Co", "2d", 0, 0.5, 0.75], ["P", "4e", 0, 0, 0.3735]], "relaxed_in": "r²SCAN", "before_relaxation": {"source": "a calculated one from the Alexandria database", "space_group": "I-4m2", "cell": {"a": 3.768, "c": 9.187}, "sites": [["Sc", "2a", 0, 0, 0], ["Mn", "2c", 0, 0.5, 0.25], ["Co", "2d", 0, 0.5, 0.75], ["P", "4e", 0, 0, 0.3744]]}}, "notes_on_the_results": {"notes": ["Through its 8 P, Sc shares faces with 4 Sc, edges with 4 Sc, 4 Mn and 4 Co, and corners with 8 Mn and 8 Co. Through its 4 P, Mn shares edges with 4 Sc and 4 Co, and corners with 8 Sc and 4 Mn (Mn–P–Mn 118°). Through its 4 P, Co shares edges with 4 Sc and 4 Mn, and corners with 8 Sc and 4 Co (Co–P–Co 118°).", "The formation energy is relative to hcp Sc (ferromagnetic in r²SCAN, unlike the real metal; the moments lower that metal by about 40 meV per Sc atom), antiferromagnetic δ-Mn (lower in r²SCAN than its usual form), ferromagnetic fcc Co (lower in r²SCAN than its usual form) and black P (measured enthalpies usually start from red P or else from white P, which lies higher).", "No lower state came from starting with parallel or opposed spins. The first, coarse run had moments, which died in the relaxation."]}, "run_times": {"relaxation_and_ground_state": ["The learned potential PET-OMat, first guess at the structure, which DFT may not use (5 atoms): 10 s on 4 vCPUs (AMD EPYC).", "r²SCAN single point, 11 runs: from 9 s (5 atoms, 147 k-points, spin-polarised) to 47 s (10 atoms, 288 k-points, spin-polarised, light settings) on 4 vCPUs (AMD EPYC), summing to 3.4 min.", "r²SCAN single point, 3 runs (10 atoms, spin-polarised, light settings): from 10 s (512 k-points) to 27 s (288 k-points) on 16 vCPUs (AMD EPYC), summing to 49 s.", "r²SCAN relaxation, 2 runs (5 atoms, 576 k-points, spin-polarised, 5 steps): 24 to 25 s each on 4 vCPUs (AMD EPYC).", "r²SCAN relaxation, 3 runs (10 atoms): from 17 s (288 k-points, 5 steps) to 51 s (240 k-points, spin-polarised, 11 steps) on 16 vCPUs (AMD EPYC), summing to 1.8 min.", "r²SCAN single point with band energies (5 atoms, 864 k-points, bands at 278 k-points): 17 s on 4 vCPUs (AMD EPYC).", "Together these used 61 vCPU-minutes."]}}